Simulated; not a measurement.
{"formula": "La3S4", "space_group": "I-43d", "property": "the elastic constants, and the bulk, shear and Young's moduli", "method": {"name": "small strains, starting from the crystal as relaxed in LAK", "program": "VASP 6.6.1", "run_in": "LAK", "as_run": ["VASP strained the relaxed crystal, in LAK."], "in_general": "The cell is strained slightly along each independent direction, its atoms are relaxed, and the elastic constants are read from the stresses, in the ground state's own method and magnetic order. The moduli are Hill's means for a dense polycrystal at 0 K. They say how a perfect crystal gives at first, and nothing of when it yields or breaks. Our DFT code, VASP or ABINIT gives the forces and stresses, and our own scripts fit the constants to them. Outside our DFT code they also relax the atoms, and they correct VASP's stress for its cutoff.", "caveats": ["The ground state's runs didn't search the filling of the open d or f shell, so a state of lower energy, perhaps with a gap, may have been missed."]}, "notes": ["VASP strained the relaxed crystal, in LAK."], "caution": "Some of these results are doubtful; see the notes after them.", "structure": {"cell": {"a": 8.888}, "sites": [["La", "12a", 0.375, 0, 0.25], ["S", "16c", 0.0721, 0.0721, 0.0721]], "relaxed_in": "LAK", "starting_structure": "a measured one from the Crystallography Open Database"}, "values": {"bulk_modulus_in_GPa": null, "shear_modulus_in_GPa": null, "Young's_modulus_in_GPa": null}, "notes_on_the_results": {"notes": ["Stiffness: no reliable result. A strained cell lies 1.1 meV per atom lower than it would if its stress were linear in the strain, so the stresses give no reliable elastic constants. That can happen where a strain lets an open shell's orbitals or spins settle into another state, or where the crystal is near an instability.", "A linear fit to the stresses all the same gives, in GPa, C₁₁ = 78.7, C₁₂ = 69.7, C₄₄ = 20.4 (atoms relaxed under strains of about 2%). Hill's mean of those gives a bulk modulus of 72.7 GPa and a shear modulus of 11.2 GPa. These numbers may be far off, and don't count as results."]}, "run_times": {"this_calculation": ["The learned potential PET-OMat, finite-difference Hessian to precondition DFT's relaxation, 4 runs (14 atoms): 11 to 16 s each on 4 vCPUs, summing to 53 s.", "VASP, LAK relaxation in a fixed cell for the elastic constants, 3 runs (14 atoms, 8×8×8 k-mesh, spin-polarised): from 97 min (7 steps) to 6.8 h (19 steps) on 32 vCPUs (AMD EPYC), summing to 12 h.", "VASP, LAK relaxation in a fixed cell for the elastic constants (14 atoms, 8×8×8 k-mesh, spin-polarised, 2 steps): 27 min on 16 vCPUs (AMD EPYC).", "VASP, LAK single point for the elastic constants (14 atoms, 8×8×8 k-mesh, spin-polarised): 13 min on 16 vCPUs (AMD EPYC).", "Together these used 402 vCPU-hours."]}}